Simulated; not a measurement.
{"subject": "A step of wet etching: the Si–N bond of SiH–NH at a corner of the cage Si₄(NH)₆, whose other corners bear H, attacked in water by F⁻, with 3 further water molecules", "context": "The cluster is a free molecule that stands for one site of silicon nitride, with no lattice to hold it. The etchant is met in ammonium fluoride and buffered HF. Clusters and etchants are crossed systematically, so this needn't be a workable etch, and one step's rate isn't a film's etch rate.", "cluster_smiles": "N1[SiH]2N[SiH]3N[SiH]1N[SiH:1](N2)[NH:2]3", "etchant_smiles": "[F-:3]", "numbered_atoms": "1 is the centre, 2 leaves it, and 3 or an atom like it attacks. Protons on N, O, S and halogens are free to move, so the names are of the starting forms.", "total_charge": -1, "method": {"search": "A learned potential (OrbMol-v2), with a correction for the solvent that we fitted to DFT, searched at random for the complexes, intermediates and saddles, with protons passing directly or by way of the other molecules. It kept only paths on which the named etchant breaks the named bond, though a water may bind the centre too, and which leave the cluster's other bonds whole. So an attack by another of the molecules, on another bond or on a capping group may be faster. Most of that search ran on a quicker network that we taught to copy the potential, which then refined the lowest. All structures are closed shells, so no path by way of radicals, or of the solid's own electrons and holes, was searched.", "structures_and_vibrations": "B3LYP-D4 in PySCF, in a C-PCM continuum of water with SMD's radii (but at least 2 Å for metals), then converged the lowest candidates, followed each saddle downhill to both its ends by relaxations in short steps, and gave the vibrations, by differences of its forces. Its basis is def2-SVP on H to F, and def2-TZVP on heavier atoms without the main groups' f functions, with diffuse functions on N, chalcogens and halogens. Every structure, vibration and energy here is from DFT or beyond. ", "energies": "Final energies are single points by PySCF, in the def2-TZVPD basis with density fitting, in SMD's continuum of water at 25 °C, with SMD18's radii for Br and I and at least 2 Å for each metal. Elements past Kr have def2's scalar-relativistic core potentials, and there is no other relativity, no spin–orbit coupling and no counterpoise correction. The second continuum is C-PCM, with 1.2 times the van der Waals radii (1.32 Å for H, and at least 2.4 Å for metals) and no surface tensions. The values in a vacuum are on the same structures. There most ions with two or more negative charges don't bind their last electrons, which only the basis holds in. CCSD(T) is a composite estimate of its basis limit in a vacuum, with ωB97M-V's solvation energy added: Hartree–Fock in quadruple zeta, MP2's correlation extrapolated from triple and quadruple zeta (both by PySCF), and Psi4's DLPNO-CCSD(T) less its local MP2 in triple zeta, with its normal cut-offs, but for a tight one on pairs and looser ones on triples. The bases are jun-cc-pV(n+d)Z for H, B to F and Al to Cl, cc-pwCVnZ for the d block, and aug-cc-pwCVnZ less its highest diffuse shell for the heavier p block, with core potentials from Cu on. The d block's outer cores and the heavier p block's d shells are correlated, and other cores are frozen. On 14 small reactions of ours, the local approximation was 0.014 eV (0.6% of their mean size) from canonical CCSD(T) on average, and at most 0.04 eV (3%), and bound every complex a little too weakly.", "charges_and_bond_orders": "Charges, Wiberg's bond orders (both in intrinsic atomic orbitals) and frontier levels are ωB97M-V's in SMD. Atoms are numbered by their lines in that point's own structure, and angles are in degrees.", "free_energies": "A free energy adds to each method's energy the zero-point and thermal terms of a rigid rotor and harmonic oscillator, with Grimme's free-rotor entropy for soft modes, at 1 mol/L. Each state is the lowest arrangement that was found for it, with no symmetry number or entropy of conformers, so values are for one bond. Changes of conformer and of hydrogen bonds, the moves of protons away from an intermediate's centre or within the reactants' and products' complexes, and a metal's uptake of water are all taken to be fast.", "barriers_and_rates": "The barrier is the largest rise in free energy along the path, from the separate reactants, their complex, or any intermediate that is reached before that rise's top. B3LYP-D4, with estimated thermal terms, judges which minima off the path are so reached. But where such a minimum seemed deep enough to raise the barrier, and its way in lay within about 30 kJ/mol of that top, ωB97M-V at 25 °C settles it for all methods. Every method's barrier is along the path that is lowest by ωB97M-V, which needn't be its own lowest. Rates are Eyring's, with no tunnelling or recrossing. The continuum is that of pure water at 25 °C at every temperature, which is a rough stand-in for a hot or concentrated bath, and its own entropy is counted in the energy. Bringing molecules together costs a gas's entropy here, so a barrier from the separate reactants probably grows too fast with temperature, by roughly 15 kJ/mol in 100 K, and these rates give no reliable activation energy."}, "known_errors": "These calculations missed their check against measurements, in every method. On 31 measured rates of molecules in water, ωB97M-V's barriers are 13 kJ/mol (17%) off on average, which is over a hundredfold in rate. It orders 49 of 53 clearly different pairs of molecules' rates rightly, but its differences are about as far off as the measured ones are large. Against 19 etch rates of Si, Ge and their compounds, each taken as one site's barrier, it's 27 kJ/mol (30%) off, and orders only 16 of 21 clear pairs rightly, so it doesn't predict selectivities. Its 22 activation energies are 30 kJ/mol (51%) too low on average. No molecule tested an oxidation, fluoride's attack on Si, or any bond of Si or Ge but Si–O, and nothing tested HfO₂, ZrO₂, a low-k film or any III–V compound but AlN. For Si–N bonds, ωB97M-V's barriers are 38 kJ/mol (40%) too low on average against six etch rates of silicon nitride, and they wrongly make it faster than silica in dilute HF. In our own tests, three new searches in place of the one, with an earlier and less thorough way of following them up, moved 102 barriers by 4 kJ/mol (6%) on average, 13 of them by over 10, and by at most 26. Converging and vibrating the structures again in a triple-zeta basis on every atom moved 21 smaller cases' barriers by 1.2 kJ/mol (1.4%) on average, and by at most 4. The forces leave out the grid's response. Adding it, on a finer grid, moved 34 structures' free energies by 0.3 kJ/mol on average (0.4% of a typical barrier), and by at most 3.", "separate_reactants": {"about": "The zero of every level is the cluster alone at 1 mol/L, and the etchant together with its waters at 1 mol/L, each in the continuum.", "cluster": {"centre": "Si8", "centre's_charge": 1.47, "centre's_neighbours": [{"atoms": "Si8–N10", "group": "NH(Si), which leaves", "length_ang": 1.748, "bond_order": 0.76, "charge": -1.2, "hydrogen_bonds_accepted": 0}, {"atoms": "Si8–N7", "group": "NH(Si)", "length_ang": 1.74, "bond_order": 0.8, "charge": -1.2, "hydrogen_bonds_accepted": 0, "angle_from_the_leaving_atom": 106}, {"atoms": "Si8–N9", "group": "NH(Si)", "length_ang": 1.754, "bond_order": 0.75, "charge": -1.2, "hydrogen_bonds_accepted": 0, "angle_from_the_leaving_atom": 108}, {"atoms": "Si8–H18", "group": "H", "length_ang": 1.475, "bond_order": 0.9, "charge": -0.16, "angle_from_the_leaving_atom": 112}], "highest_filled_eV": -9.244, "lowest_empty_eV": 0.757}, "etchant_with_its_waters": {"molecules": "F⁻ + 3 H₂O", "highest_filled_eV": -11.043, "imaginary_modes_counted_as_real_per_cm": ["44i"]}}, "mechanism": "associative: the centre takes a new group, and the bond breaks afterwards", "lowest_path_found": [{"point": "the reactants' complex", "molecules": "Si₄H₁₀N₆ + F⁻ + 3 H₂O", "free_energy_at_25_C_kJ_per_mol": {"ωB97M-V": 30.2, "PBE0-D3(BJ)": 23.7, "r²SCAN-D4": 23.6, "LC-ωPBE-D3(BJ)": 30.3, "ωB97M-V in C-PCM": 32.2}, "energy_without_thermal_terms_by_ωB97M-V_kJ_per_mol": -41.2, "centre": "Si8", "centre's_charge": 1.47, "centre's_neighbours": [{"atoms": "Si8–N10", "group": "NH(Si), which leaves", "length_ang": 1.741, "bond_order": 0.79, "charge": -1.19, "hydrogen_bonds_accepted": 0}, {"atoms": "Si8–N7", "group": "NH(Si)", "length_ang": 1.754, "bond_order": 0.75, "charge": -1.2, "hydrogen_bonds_accepted": 0, "angle_from_the_leaving_atom": 107}, {"atoms": "Si8–N9", "group": "NH(Si)", "length_ang": 1.748, "bond_order": 0.76, "charge": -1.19, "hydrogen_bonds_accepted": 0, "angle_from_the_leaving_atom": 105}, {"atoms": "Si8–H22", "group": "H", "length_ang": 1.474, "bond_order": 0.9, "charge": -0.16, "angle_from_the_leaving_atom": 114}]}, {"point": "saddle 1", "what": "Between the two ends of its descents, Si8–F11 forms.", "unstable_mode_per_cm": "96i", "that_mode_mostly_changes": ["Si8–F11"], "free_energy_at_25_C_kJ_per_mol": {"ωB97M-V": 53.1, "PBE0-D3(BJ)": 51.4, "r²SCAN-D4": 48.4, "LC-ωPBE-D3(BJ)": 53.7, "ωB97M-V in C-PCM": 55.5}, "energy_without_thermal_terms_by_ωB97M-V_kJ_per_mol": -25.2, "centre": "Si8", "centre's_charge": 1.46, "centre's_neighbours": [{"atoms": "Si8–N10", "group": "NH(Si), which leaves", "length_ang": 1.761, "bond_order": 0.73, "charge": -1.17, "hydrogen_bonds_accepted": 1}, {"atoms": "Si8–N7", "group": "NH(Si)", "length_ang": 1.751, "bond_order": 0.76, "charge": -1.18, "hydrogen_bonds_accepted": 0, "angle_from_the_leaving_atom": 112}, {"atoms": "Si8–N9", "group": "NH(Si)", "length_ang": 1.793, "bond_order": 0.68, "charge": -1.17, "hydrogen_bonds_accepted": 1, "angle_from_the_leaving_atom": 101}, {"atoms": "Si8–F11", "group": "F", "length_ang": 2.435, "bond_order": 0.14, "charge": -0.78, "hydrogen_bonds_accepted": 1, "angle_from_the_leaving_atom": 79}, {"atoms": "Si8–H22", "group": "H", "length_ang": 1.467, "bond_order": 0.89, "charge": -0.17, "angle_from_the_leaving_atom": 118}]}, {"point": "intermediate 1", "what": "an adduct", "molecules": "Si₄H₁₀N₆F⁻ + 3 H₂O", "free_energy_at_25_C_kJ_per_mol": {"ωB97M-V": 32.6, "PBE0-D3(BJ)": 31.1, "r²SCAN-D4": 25.4, "LC-ωPBE-D3(BJ)": 35.4, "ωB97M-V in C-PCM": 32.7}, "energy_without_thermal_terms_by_ωB97M-V_kJ_per_mol": -47.4, "centre": "Si8", "centre's_charge": 1.48, "centre's_neighbours": [{"atoms": "Si8–N10", "group": "NH(Si), which leaves", "length_ang": 1.789, "bond_order": 0.69, "charge": -1.16, "hydrogen_bonds_accepted": 1}, {"atoms": "Si8–N7", "group": "NH(Si)", "length_ang": 1.777, "bond_order": 0.72, "charge": -1.18, "hydrogen_bonds_accepted": 0, "angle_from_the_leaving_atom": 113}, {"atoms": "Si8–N9", "group": "NH(Si)", "length_ang": 1.883, "bond_order": 0.57, "charge": -1.16, "hydrogen_bonds_accepted": 1, "angle_from_the_leaving_atom": 95}, {"atoms": "Si8–F11", "group": "F", "length_ang": 1.844, "bond_order": 0.39, "charge": -0.67, "hydrogen_bonds_accepted": 1, "angle_from_the_leaving_atom": 88}, {"atoms": "Si8–H22", "group": "H", "length_ang": 1.487, "bond_order": 0.85, "charge": -0.22, "angle_from_the_leaving_atom": 124}]}, {"point": "saddle 2", "what": "Between the two ends of its descents, H28 moves from O13 to N10.", "unstable_mode_per_cm": "1070i", "that_mode_mostly_changes": ["N10–H28", "O13–H28"], "free_energy_at_25_C_kJ_per_mol": {"ωB97M-V": 48.5, "PBE0-D3(BJ)": 41.0, "r²SCAN-D4": 32.6, "LC-ωPBE-D3(BJ)": 48.3, "ωB97M-V in C-PCM": 45.3}, "energy_without_thermal_terms_by_ωB97M-V_kJ_per_mol": -15.7, "centre": "Si8", "centre's_charge": 1.51, "centre's_neighbours": [{"atoms": "Si8–N10", "group": "NH(Si), which leaves", "length_ang": 1.977, "bond_order": 0.47, "charge": -1.07, "hydrogen_bonds_accepted": 1}, {"atoms": "Si8–N7", "group": "NH(Si)", "length_ang": 1.784, "bond_order": 0.7, "charge": -1.17, "hydrogen_bonds_accepted": 1, "angle_from_the_leaving_atom": 93}, {"atoms": "Si8–N9", "group": "NH(Si)", "length_ang": 1.772, "bond_order": 0.73, "charge": -1.19, "hydrogen_bonds_accepted": 0, "angle_from_the_leaving_atom": 92}, {"atoms": "Si8–F11", "group": "F", "length_ang": 1.764, "bond_order": 0.44, "charge": -0.68, "hydrogen_bonds_accepted": 0, "angle_from_the_leaving_atom": 172}, {"atoms": "Si8–H22", "group": "H", "length_ang": 1.488, "bond_order": 0.84, "charge": -0.22, "angle_from_the_leaving_atom": 86}], "other_changing_bonds": [{"atoms": "N10–H28", "length_ang": 1.299, "bond_order": 0.43}, {"atoms": "O13–H28", "length_ang": 1.223, "bond_order": 0.43}]}, {"point": "intermediate 2", "what": "an adduct", "molecules": "Si₄H₁₁N₆F + OH⁻ + 2 H₂O", "free_energy_at_25_C_kJ_per_mol": {"ωB97M-V": 36.1, "PBE0-D3(BJ)": 33.7, "r²SCAN-D4": 25.9, "LC-ωPBE-D3(BJ)": 39.6, "ωB97M-V in C-PCM": 35.7}, "energy_without_thermal_terms_by_ωB97M-V_kJ_per_mol": -36.9, "centre": "Si8", "centre's_charge": 1.53, "centre's_neighbours": [{"atoms": "Si8–N10", "group": "NH₂(Si), which leaves", "length_ang": 2.152, "bond_order": 0.35, "charge": -0.98, "hydrogen_bonds_accepted": 0}, {"atoms": "Si8–N7", "group": "NH(Si)", "length_ang": 1.753, "bond_order": 0.75, "charge": -1.19, "hydrogen_bonds_accepted": 0, "angle_from_the_leaving_atom": 89}, {"atoms": "Si8–N9", "group": "NH(Si)", "length_ang": 1.763, "bond_order": 0.72, "charge": -1.18, "hydrogen_bonds_accepted": 1, "angle_from_the_leaving_atom": 90}, {"atoms": "Si8–F11", "group": "F", "length_ang": 1.717, "bond_order": 0.49, "charge": -0.66, "hydrogen_bonds_accepted": 0, "angle_from_the_leaving_atom": 171}, {"atoms": "Si8–H22", "group": "H", "length_ang": 1.477, "bond_order": 0.85, "charge": -0.21, "angle_from_the_leaving_atom": 81}]}, {"point": "saddle 3", "what": "Between the two ends of its descents, Si8–N10 breaks.", "unstable_mode_per_cm": "106i", "that_mode_mostly_changes": ["Si8–N10"], "free_energy_at_25_C_kJ_per_mol": {"ωB97M-V": 31.1, "PBE0-D3(BJ)": 30.6, "r²SCAN-D4": 22.0, "LC-ωPBE-D3(BJ)": 36.1, "ωB97M-V in C-PCM": 37.4}, "energy_without_thermal_terms_by_ωB97M-V_kJ_per_mol": -33.9, "note": "By ωB97M-V, with the thermal terms, it lies under a neighbouring minimum, and so is no barrier from that side.", "centre": "Si8", "centre's_charge": 1.58, "centre's_neighbours": [{"atoms": "Si8–N10", "group": "NH₂(Si), which leaves", "length_ang": 2.504, "bond_order": 0.19, "charge": -1.01, "hydrogen_bonds_accepted": 0}, {"atoms": "Si8–N7", "group": "NH(Si)", "length_ang": 1.732, "bond_order": 0.78, "charge": -1.2, "hydrogen_bonds_accepted": 0, "angle_from_the_leaving_atom": 85}, {"atoms": "Si8–N9", "group": "NH(Si)", "length_ang": 1.744, "bond_order": 0.75, "charge": -1.18, "hydrogen_bonds_accepted": 1, "angle_from_the_leaving_atom": 86}, {"atoms": "Si8–F11", "group": "F", "length_ang": 1.672, "bond_order": 0.55, "charge": -0.63, "hydrogen_bonds_accepted": 0, "angle_from_the_leaving_atom": 169}, {"atoms": "Si8–H22", "group": "H", "length_ang": 1.468, "bond_order": 0.85, "charge": -0.2, "angle_from_the_leaving_atom": 73}]}, {"point": "the products' complex", "molecules": "Si₄H₁₂N₆OF⁻ + 2 H₂O", "free_energy_at_25_C_kJ_per_mol": {"ωB97M-V": -53.1, "PBE0-D3(BJ)": -46.0, "r²SCAN-D4": -60.4, "LC-ωPBE-D3(BJ)": -43.7, "ωB97M-V in C-PCM": -57.6}, "energy_without_thermal_terms_by_ωB97M-V_kJ_per_mol": -117.2, "centre": "Si8", "centre's_charge": 1.55, "centre's_neighbours": [{"atoms": "Si8–N10", "group": "NH₂(Si), which leaves", "length_ang": 5.377, "bond_order": 0, "charge": -1.05, "hydrogen_bonds_accepted": 0}, {"atoms": "Si8–N7", "group": "NH(Si)", "length_ang": 1.745, "bond_order": 0.75, "charge": -1.19, "hydrogen_bonds_accepted": 0}, {"atoms": "Si8–N9", "group": "NH(Si)", "length_ang": 1.811, "bond_order": 0.65, "charge": -1.2, "hydrogen_bonds_accepted": 0}, {"atoms": "Si8–F11", "group": "F", "length_ang": 1.922, "bond_order": 0.34, "charge": -0.67, "hydrogen_bonds_accepted": 1}, {"atoms": "Si8–O13", "group": "OH", "length_ang": 1.709, "bond_order": 0.65, "charge": -0.9, "hydrogen_bonds_accepted": 1}, {"atoms": "Si8–H22", "group": "H", "length_ang": 1.488, "bond_order": 0.82, "charge": -0.25}]}], "barrier": {"at_25_C_kJ_per_mol": {"ωB97M-V": 53.1, "PBE0-D3(BJ)": 51.4, "r²SCAN-D4": 48.4, "LC-ωPBE-D3(BJ)": 53.7, "ωB97M-V in C-PCM": 55.5}, "range_over_the_methods_kJ_per_mol": 7.1, "that_range_as_percent_of_ωB97M-V's_barrier": 13, "by_ωB97M-V_it_runs": "from the separate reactants to saddle 1", "its_parts_by_ωB97M-V_kJ_per_mol": {"energy_in_a_vacuum": -65.2, "the_continuum": 40.0, "zero_point_energy": 16.5, "thermal_enthalpy": -4.9, "minus_T_times_entropy": 66.6}, "the_same_rise_by_the_structures'_B3LYP-D4_kJ_per_mol": 46.4}, "rates": [{"celsius": 25, "barrier_by_ωB97M-V_kJ_per_mol": 53.1, "log10_of_the_rate_per_second_with_1_mol_per_L_of_etchant": {"ωB97M-V": 3.5, "PBE0-D3(BJ)": 3.8, "r²SCAN-D4": 4.3, "LC-ωPBE-D3(BJ)": 3.4, "ωB97M-V in C-PCM": 3.1}, "log10_of_the_dilute_rate_constant_from_the_separate_reactants_by_ωB97M-V_L_per_mol_s": 3.5}, {"celsius": 80, "barrier_by_ωB97M-V_kJ_per_mol": 65.0, "log10_of_the_rate_per_second_with_1_mol_per_L_of_etchant": {"ωB97M-V": 3.3, "PBE0-D3(BJ)": 3.5, "r²SCAN-D4": 3.9, "LC-ωPBE-D3(BJ)": 3.1, "ωB97M-V in C-PCM": 2.9}}], "net_reaction": {"about": "That bond's reaction with the neutral reagent, between separate molecules in the continuum with no explicit water, each at 1 mol/L but for water, which is pure. Against eight measured equilibria, ωB97M-V's net reactions are 28 kJ/mol (109%) too favourable for the four in which HF replaces a borate's OH, and 6 (47%) off on average for the rest. Against the NBS tables (Wagman et al., J. Phys. Chem. Ref. Data 11, Suppl. 2, 1982), ωB97M-V in SMD hydrates a lone HF 14 kJ/mol (43%) too weakly, and a water 4 kJ/mol (16%) too strongly, which by itself makes the side with HF too high.", "smiles": "F + N1[SiH]2N[SiH]3N[SiH]1N[SiH](N2)N3 >> N[SiH]1N[SiH]2N[SiH](F)N[SiH](N1)N2", "free_energy_at_25_C_kJ_per_mol": {"ωB97M-V": -136.7, "PBE0-D3(BJ)": -134.1, "r²SCAN-D4": -146.1, "LC-ωPBE-D3(BJ)": -132.2, "CCSD(T)": -138.2, "ωB97M-V in C-PCM": -137.7}, "energy_without_thermal_terms_by_ωB97M-V_kJ_per_mol": -163.1}, "other_saddles_or_held_points": {"about": "These are the structures' own B3LYP-D4 energies, with no thermal terms, above the reactants' complex. None is on the paths above.", "list": [{"between": ["the products' complex", "intermediate 1"], "is_a_saddle": true, "energy_kJ_per_mol": 31.6, "changing_bonds_ang": ["Si–N 2.01", "N–H 1.25", "O–H 1.28"]}]}, "starts_in_the_search": 11045, "series": ["SiR with three bridges to the cage Si₄(NH)₆, in which what changes is the group R on the centre", "SiH–NH at a corner of the cage Si₄(NH)₆, whose other corners bear H with each etchant"], "structures_ang": {"the separate cluster": ["N -1.149 0.694 -1.468", "Si -0.894 1.540 0.036", "N 0.832 1.786 0.140", "Si 1.798 0.337 0.097", "N 1.377 -0.472 -1.389", "Si -0.312 -0.833 -1.589", "N -0.745 -1.819 -0.207", "Si -0.462 -1.066 1.336", "N -1.338 0.453 1.327", "N 1.249 -0.708 1.377", "H -2.123 0.651 -1.780", "H -1.643 2.809 0.095", "H 1.180 2.532 -0.469", "H 3.242 0.625 0.190", "H 1.977 -1.271 -1.610", "H -0.625 -1.531 -2.850", "H -1.667 -2.259 -0.274", "H -0.871 -1.897 2.484", "H -1.422 0.899 2.244", "H 1.595 -0.468 2.310"], "the reactants' complex": ["N -1.313 -0.637 0.179", "Si -1.095 0.751 1.192", "N 0.592 1.206 1.020", "Si 1.111 1.525 -0.614", "N 0.764 0.068 -1.524", "Si -0.927 -0.410 -1.497", "N -1.836 0.957 -2.086", "Si -1.627 2.430 -1.158", "N -1.990 2.082 0.516", "N 0.073 2.803 -1.191", "F 1.938 -3.094 1.500", "O 2.433 -2.229 -0.930", "O 2.206 -0.691 2.518", "O -0.610 -3.327 1.360", "H -1.029 -1.540 0.588", "H -1.450 0.488 2.598", "H 0.849 1.984 1.638", "H 2.531 1.903 -0.718", "H 1.143 0.132 -2.475", "H -1.160 -1.624 -2.301", "H -2.807 0.744 -2.331", "H -2.479 3.510 -1.690", "H -2.992 2.076 0.725", "H 0.379 3.245 -2.062", "H 1.851 -1.444 -1.046", "H 2.242 -2.563 -0.014", "H 2.100 -1.603 2.139", "H 1.661 -0.107 1.946", "H 0.386 -3.256 1.451", "H -0.943 -3.378 2.268"], "saddle 1": ["N -0.514 -2.623 0.580", "Si 0.893 -1.978 -0.210", "N 1.700 -0.918 0.912", "Si 0.716 0.387 1.508", "N -0.726 -0.308 2.220", "Si -1.618 -1.405 1.160", "N -2.089 -0.470 -0.217", "Si -0.802 0.393 -1.032", "N 0.293 -0.952 -1.486", "N 0.201 1.288 0.105", "F -2.280 2.254 -0.498", "O 2.558 2.215 -1.211", "O 2.521 -0.024 -2.915", "O -2.533 2.069 2.083", "H -0.333 -3.377 1.248", "H 1.794 -3.036 -0.706", "H 2.648 -0.647 0.640", "H 1.440 1.236 2.472", "H -0.588 -0.666 3.169", "H -2.750 -1.997 1.896", "H -2.864 0.164 -0.014", "H -1.118 1.029 -2.316", "H -0.146 -1.500 -2.233", "H -0.299 2.149 0.344", "H 2.666 1.504 -1.880", "H 1.739 1.931 -0.730", "H 1.710 -0.347 -2.428", "H 2.215 0.163 -3.815", "H -1.965 1.291 2.265", "H -2.467 2.176 1.089"], "intermediate 1": ["N -0.495 -2.627 0.584", "Si 0.893 -1.930 -0.204", "N 1.712 -0.921 0.960", "Si 0.723 0.386 1.537", "N -0.736 -0.311 2.220", "Si -1.611 -1.411 1.142", "N -2.103 -0.473 -0.218", "Si -0.888 0.560 -1.002", "N 0.270 -0.867 -1.414", "N 0.235 1.328 0.159", "F -2.019 1.996 -0.761", "O 2.601 2.151 -1.173", "O 2.356 0.015 -2.966", "O -2.508 2.039 2.012", "H -0.291 -3.354 1.274", "H 1.805 -2.972 -0.726", "H 2.664 -0.650 0.699", "H 1.427 1.218 2.534", "H -0.603 -0.687 3.164", "H -2.743 -2.009 1.878", "H -2.969 0.033 -0.026", "H -0.967 0.931 -2.439", "H -0.205 -1.401 -2.149", "H -0.136 2.237 0.443", "H 2.645 1.473 -1.882", "H 1.779 1.887 -0.683", "H 1.577 -0.296 -2.399", "H 1.962 0.269 -3.814", "H -1.942 1.257 2.211", "H -2.431 2.128 1.040"], "saddle 2": ["N 1.260 -0.836 2.459", "Si 1.033 -2.261 1.459", "N 1.926 -1.921 0.004", "Si 1.400 -0.485 -0.804", "N 1.568 0.855 0.287", "Si 0.678 0.659 1.765", "N -1.014 0.501 1.347", "Si -1.533 -0.989 0.513", "N -0.633 -2.430 1.014", "N -0.322 -0.684 -1.020", "F -2.787 -1.279 1.719", "O 1.070 2.770 -2.799", "O -1.110 1.295 -2.366", "O -1.857 2.737 -0.205", "H 0.967 -0.958 3.432", "H 1.518 -3.464 2.165", "H 2.940 -1.996 0.119", "H 2.133 -0.247 -2.064", "H 1.462 1.775 -0.148", "H 0.852 1.788 2.701", "H -1.610 0.641 2.166", "H -2.623 -1.017 -0.499", "H -1.156 -2.973 1.703", "H -0.511 -1.489 -1.628", "H 1.753 2.165 -3.123", "H 0.255 2.200 -2.691", "H -1.645 0.989 -3.113", "H -0.764 0.322 -1.712", "H -1.567 2.012 0.405", "H -1.683 2.320 -1.087"], "intermediate 2": ["N -2.476 1.375 -0.190", "Si -1.273 1.042 1.027", "N -1.153 -0.688 1.100", "Si -0.843 -1.443 -0.416", "N -2.036 -0.972 -1.569", "Si -2.161 0.753 -1.790", "N -0.635 1.379 -2.321", "Si 0.724 1.482 -1.219", "N 0.238 1.700 0.462", "N 0.657 -0.655 -0.974", "F 1.024 3.150 -1.496", "O 0.827 -2.387 2.766", "O 2.522 -1.610 0.984", "O 2.474 0.787 2.062", "H -3.428 1.173 0.130", "H -1.628 1.627 2.335", "H -0.588 -1.092 1.859", "H -0.695 -2.907 -0.317", "H -2.069 -1.545 -2.415", "H -3.230 1.101 -2.746", "H -0.728 2.237 -2.867", "H 2.111 1.157 -1.607", "H 0.324 2.690 0.706", "H 0.929 -0.974 -1.910", "H 0.492 -3.254 2.498", "H 1.528 -2.140 2.058", "H 3.373 -2.068 0.954", "H 1.448 -0.915 -0.343", "H 2.573 -0.142 1.676", "H 1.701 1.138 1.566"], "saddle 3": ["N -2.781 1.103 -0.427", "Si -1.677 1.291 0.904", "N -1.529 -0.291 1.602", "Si -1.076 -1.555 0.508", "N -2.152 -1.541 -0.850", "Si -2.297 -0.016 -1.674", "N -0.764 0.526 -2.277", "Si 0.474 1.190 -1.265", "N -0.149 1.811 0.241", "N 0.465 -1.048 -0.142", "F 0.783 2.629 -2.058", "O 3.916 -1.435 -0.561", "O 2.801 -1.048 1.742", "O 1.767 1.261 2.397", "H -3.738 0.926 -0.105", "H -2.139 2.277 1.898", "H -1.107 -0.349 2.531", "H -1.068 -2.871 1.183", "H -2.123 -2.380 -1.434", "H -3.268 -0.101 -2.782", "H -0.801 0.962 -3.201", "H 1.850 0.682 -1.333", "H -0.047 2.830 0.266", "H 0.796 -1.601 -0.936", "H 3.376 -0.908 -1.168", "H 3.469 -1.311 0.352", "H 2.497 -1.841 2.206", "H 1.247 -0.976 0.532", "H 2.149 0.348 2.178", "H 1.128 1.435 1.673"], "the products' complex": ["N 1.369 1.192 -0.948", "Si -0.083 2.016 -0.422", "N 0.182 2.542 1.207", "Si 0.903 1.548 2.427", "N 1.437 0.116 1.617", "Si 1.541 -0.304 -0.065", "N 0.304 -1.361 -0.611", "Si -1.324 -0.932 -1.070", "N -1.273 0.798 -0.535", "N -0.068 1.062 3.763", "F -1.520 -2.769 -1.600", "O 0.731 0.645 -3.678", "O -1.606 -0.593 -2.721", "O -1.128 -4.568 0.302", "H 2.199 1.789 -0.925", "H -0.329 3.239 -1.226", "H -0.022 3.511 1.453", "H 1.991 2.326 3.078", "H 1.583 -0.665 2.259", "H 2.846 -0.952 -0.337", "H 0.596 -2.304 -0.858", "H -2.517 -1.244 -0.237", "H -2.142 1.052 -0.066", "H -0.180 1.704 4.547", "H 1.071 0.847 -2.770", "H -0.126 0.208 -3.479", "H -1.720 -1.413 -3.224", "H -0.932 0.545 3.605", "H -0.510 -4.145 0.916", "H -1.274 -3.890 -0.404"]}, "run_times": ["search by a learned potential (OrbMol-v2) plus a model of solvation (30 atoms): 943 s on 32 vCPUs (AMD EPYC).", "convergence of saddles, with the descents to their ends, by B3LYP-D4 in C-PCM water, in PySCF, 4 runs (30 atoms): 717 to 1,685 s each on 16 vCPUs (AMD EPYC).", "relaxation of the lowest candidates by B3LYP-D4 in C-PCM water, in PySCF, 5 runs (30 atoms): 149 to 993 s each on 16 vCPUs (AMD EPYC).", "vibrations by B3LYP-D4 in C-PCM water, in PySCF, 7 runs (30 atoms): 756 to 1,022 s each on 32 vCPUs (AMD EPYC, Intel Xeon).", "search by a learned potential (OrbMol-v2) plus a model of solvation, 3 runs (10 to 22 atoms): 116 to 216 s each on 16 vCPUs (AMD EPYC, Intel Xeon).", "relaxation of the lowest candidates by B3LYP-D4 in C-PCM water, in PySCF, 2 runs (20 to 22 atoms): 157 to 331 s each on 8 vCPUs (AMD EPYC).", "vibrations by B3LYP-D4 in C-PCM water, in PySCF, 2 runs (20 to 22 atoms): 500 to 523 s each on 16 vCPUs (AMD EPYC).", "relaxation of the lowest candidates by B3LYP-D4 in C-PCM water, in PySCF, 2 runs (2 to 10 atoms): 12 to 149 s each on 4 vCPUs (AMD EPYC, Intel Xeon).", "vibrations by B3LYP-D4 in C-PCM water, in PySCF, 2 runs (2 to 10 atoms): 7 to 75 s each on 4 vCPUs (AMD EPYC, Intel Xeon).", "search by a learned potential (OrbMol-v2) plus a model of solvation (2 atoms): 11 s on 4 vCPUs (AMD EPYC).", "def2-TZVPD single points in PySCF, in four functionals in SMD water, and in ωB97M-V also in C-PCM and a vacuum, 7 runs (30 atoms): 633 to 927 s each on 8 vCPUs (AMD EPYC, Intel Xeon).", "def2-TZVPD single points in PySCF, in four functionals in SMD water, and in ωB97M-V also in C-PCM and a vacuum, 4 runs (2 to 22 atoms): 11 to 747 s each on 4 vCPUs (AMD EPYC, Intel Xeon)."]}